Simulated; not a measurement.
{"formula": "MgZn2S3", "space_group": "Imm2", "property": "point defect", "of": {"defect": "interstitial Zn"}, "method": {"name": "HSE06 supercell at one k-point, with the atoms held where r²SCAN left them after a search in PBEsol, and corrected for its size", "program": "VASP 6.6.1, with our DFT code for the band gap and the permittivities, and pydefect 0.10.1 for the correction", "known_error": "This sort of defect wasn't checked systematically, but donors' levels deeper than 0.1 eV were 0.3 eV from measured ones on average, and anion vacancies' 0.5 eV."}, "notes": ["Charges from +2 to −4 were calculated, in a supercell of 48 atoms whose images lie 9.5 Å apart. There, at one mean-value k-point, away from Γ, VASP relaxed 16 defect structures with PBEsol, and then, with r²SCAN, the best at each charge that the defect held. A relaxation stops, often at its first step in the second functional, once it is predicted to gain under 4 meV more in the first or 8 meV in the second, and that gain is counted. One that runs out of steps may have up to 50 meV left. The size correction (after Kumagai and Oba) uses a static permittivity of 7.7 to 7.9 by axis.", "Only its likeliest places were calculated, so a lower one may have been missed. Only the nearest neighbours are listed, so longer bonds may be left out.", "The remaining notes are on the crystal's structure and ground state.", "The gap in r²SCAN is typically 20 to 30% too narrow, by our tests."], "caution": "Some of these results are doubtful; see the notes after them.", "values": {"host_band_gap_eV": 3.69, "stable_charges": [2, 0], "further_charges_may_be_stable": true, "transition_levels": [{"charges": "+2/0", "above_valence_band_eV": 2.95, "below_conduction_band_eV": 0.74}]}, "structure": {"cell": {"a": 3.869, "b": 11.63, "c": 5.489}, "sites": [["Mg", "2a", 0, 0, 0], ["Zn", "4d", 0, 0.3315, 0.001], ["S", "2b", 0, 0.5, 0.2335], ["S", "4d", 0, 0.1716, 0.2585]], "relaxed_in": "r²SCAN", "starting_structure": "a calculated one from the Alexandria database"}, "ground_state": {"method": "r²SCAN", "program": "our DFT code", "energy_above_hull_meV_per_atom": 21, "magnetic_order": "none"}, "notes_on_the_results": {"notes": ["VASP then ran HSE06 on five of the defect's structures and on the perfect cell, with the atoms held. Those are the states that were stable in r²SCAN or might become so, and the hybrid hasn't tested any other charge. The valence-band top is the perfect cell's highest level, moved by r²SCAN's step from its k-point to the true top, and the gap of 3.7 eV is HSE06's by our DFT code.", "As the Fermi level rises through the gap, the defect's charge goes from +2 to 0. (+2/0) lies 2.95 eV above the valence-band top and 0.74 eV below the conduction-band bottom. It takes more than one electron at once, but there the charge +1 lies 0.04 eV higher, so near that a negative U isn't shown. No negative state was found to be stable in the gap (though the crossing (0/−1) lies only 0.34 eV inside the conduction band).", "Counting from the valence-band top, the study from r²SCAN's energies, in the same gap, has (+2/+1) at 2.76 eV; (+1/0) unsettled at 3.02 eV. That study's energy at a charge of +1 isn't plain r²SCAN's, whose self-interaction tends to spread a carrier. The trapped electron's energy is taken from its orbital, as calculated in the same structure without that carrier. Not all of that study's levels are settled.", "At a charge of +2, it has 4 S at 2.33 Å. At a charge of 0, it has 4 S at 2.45 to 2.78 Å, 2 Mg at 2.62 Å and 4 Zn at 2.68 to 2.87 Å.", "With self-interaction taken out, the study in r²SCAN traps an electron 0.93 eV from the conduction-band bottom, at a charge of +1. Methods can differ by half an eV or more on such a carrier, even on one structure.", "HSE06 often makes so wide a gap too narrow, by a few tenths of an eV or, in the widest, by over 2 eV, so levels may lie further from one edge or both than is given, and one just inside the true gap may be missed.", "Another form of this crystal is 4 meV per atom lower, so this one may be unstable to a distortion that this supercell can't hold."]}, "run_times": {"this_property": ["Our DFT code, r²SCAN single point (6 atoms, 72 k-points): 8 s on 4 vCPUs (AMD EPYC).", "Our DFT code, HSE06 single point (6 atoms, 48 k-points): 18 s on 16 vCPUs (AMD EPYC).", "Our DFT code, r²SCAN single point with band energies (6 atoms, 144 k-points, bands at 4 k-points): 8 s on 4 vCPUs (AMD EPYC).", "Our DFT code, r²SCAN DFPT Γ-point phonons, permittivity and Born charges with their ground state (6 atoms, 72 k-points, further k-points of its own for the field's response): 30 s on 4 vCPUs (AMD EPYC).", "pydefect, finite-size charge corrections, 29 runs: 2 to 3 s each on 4 vCPUs, summing to 60 s.", "Its runs, timed or not, include those on the perfect crystal, and the semilocal search for the defect's structures."]}}